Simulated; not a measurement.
{"series": "the step X–H + HCl → X–Cl + H₂ (X is the site's own atom), at the dangling bonds in a stack of SiO₂ on Si(001) (model 2)", "what_changes": "the site", "about": "These values are gathered from the members' own records, and the series may have further members that aren't given here. A pair of members is compared in the methods that have both. The methods disagree on it if two put it in opposite orders, each by more than any stated margin, and it's otherwise too close to tell if one is within that margin. Signs are counted likewise. A percentage is null where the mean size is within the margin. Agreement between methods doesn't show that they're right.", "quantities": [{"quantity": "the barrier from the start, in eV", "methods_and_checks": ["Plane-wave PAW DFT, with waves that fade out about a cutoff of 510 eV and end at 561, the one k-point (¼, ¼, ¼) and 0.01 eV of Gaussian smearing. A learned potential proposed each route, and r²SCAN and HSE06 each relaxed its ends and its elastic band, unless a member's note says otherwise. The other hybrids are single points on HSE06's path, and the other functionals on r²SCAN's. Each member has its own lowest route, so the partner atoms can differ, as well as what the series changes. A route has a start and an end. Each is this route's own local minimum, with the reactants or the products side by side, and their lowest form can lie well under it. A site alone was relaxed once from the clean stack's structure, with no search for lower forms. Against 10 measured activation energies of H₂'s reaction with dangling bonds and of the H's loss, with zero-point terms, HSE06 was 0.35 eV off on average (16% of their size). That missed our marks, but beat predicting no change between like cases. The others' mean misses were: HISS 0.36 eV (17%), r²SCAN 0.39 eV (18%). At the Si and Ge of a channel, its barriers counted from H₂ in the gas were on average 0.33 eV too low (21%), and its energies to free an H atom 0.48 eV too high (18%). Some of the measured barriers count from H₂ dissolved in the oxide, which could move that first error by 0.1 eV (6%) either way. Those are all in Si, SiGe, SiC or SiO₂, and no other material's, passivant's or step's energy was checked."], "members": [{"member": "a dangling bond on Si, backed by three O, at H141, 2.6 Å into the amorphous SiO₂ from interface 1, Si(001) under SiO₂", "HSE06": 1.99, "HISS": 2.06, "r²SCAN": 1.95, "r²SCAN+rVV10": 1.95, "RPBE": 2.12}, {"member": "a dangling bond on Si, backed by two O and one Si, at H134, 0.9 Å into the amorphous SiO₂ from interface 1, Si(001) under SiO₂", "HSE06": 1.54, "HISS": 1.7, "r²SCAN": 1.44, "r²SCAN+rVV10": 1.43, "RPBE": 1.44}], "agreement": {"margin": 0.05, "all methods": {"on_each_member's_sign": {"agree": 2, "disagree": 0}, "on_each_pair's_order": {"agree": 1, "disagree": 0}}, "HISS against HSE06": {"on_each_member's_sign": {"agree": 2, "disagree": 0}, "on_each_pair's_order": {"agree": 1, "disagree": 0}, "mean_difference": 0.115, "mean_absolute_difference_as_percent_of_the_mean_size": 6.5, "mean_absolute_difference_in_changes_between_members_as_percent_of_their_mean_size": 20.0}, "r²SCAN against HSE06": {"on_each_member's_sign": {"agree": 2, "disagree": 0}, "on_each_pair's_order": {"agree": 1, "disagree": 0}, "mean_difference": -0.07, "mean_absolute_difference_as_percent_of_the_mean_size": 4.0, "mean_absolute_difference_in_changes_between_members_as_percent_of_their_mean_size": 13.3}, "r²SCAN+rVV10 against HSE06": {"on_each_member's_sign": {"agree": 2, "disagree": 0}, "on_each_pair's_order": {"agree": 1, "disagree": 0}, "mean_difference": -0.075, "mean_absolute_difference_as_percent_of_the_mean_size": 4.2, "mean_absolute_difference_in_changes_between_members_as_percent_of_their_mean_size": 15.6}, "RPBE against HSE06": {"on_each_member's_sign": {"agree": 2, "disagree": 0}, "on_each_pair's_order": {"agree": 1, "disagree": 0}, "mean_difference": 0.015, "mean_absolute_difference_as_percent_of_the_mean_size": 6.5, "mean_absolute_difference_in_changes_between_members_as_percent_of_their_mean_size": 51.1}}}, {"quantity": "the reverse barrier, in eV", "methods_and_checks": ["Plane-wave PAW DFT, with waves that fade out about a cutoff of 510 eV and end at 561, the one k-point (¼, ¼, ¼) and 0.01 eV of Gaussian smearing. A learned potential proposed each route, and r²SCAN and HSE06 each relaxed its ends and its elastic band, unless a member's note says otherwise. The other hybrids are single points on HSE06's path, and the other functionals on r²SCAN's. Each member has its own lowest route, so the partner atoms can differ, as well as what the series changes. A route has a start and an end. Each is this route's own local minimum, with the reactants or the products side by side, and their lowest form can lie well under it. A site alone was relaxed once from the clean stack's structure, with no search for lower forms. Against 10 measured activation energies of H₂'s reaction with dangling bonds and of the H's loss, with zero-point terms, HSE06 was 0.35 eV off on average (16% of their size). That missed our marks, but beat predicting no change between like cases. The others' mean misses were: HISS 0.36 eV (17%), r²SCAN 0.39 eV (18%). At the Si and Ge of a channel, its barriers counted from H₂ in the gas were on average 0.33 eV too low (21%), and its energies to free an H atom 0.48 eV too high (18%). Some of the measured barriers count from H₂ dissolved in the oxide, which could move that first error by 0.1 eV (6%) either way. Those are all in Si, SiGe, SiC or SiO₂, and no other material's, passivant's or step's energy was checked."], "members": [{"member": "a dangling bond on Si, backed by three O, at H141, 2.6 Å into the amorphous SiO₂ from interface 1, Si(001) under SiO₂", "HSE06": 2.35, "HISS": 2.5, "r²SCAN": 2.36, "r²SCAN+rVV10": 2.37, "RPBE": 2.23}, {"member": "a dangling bond on Si, backed by two O and one Si, at H134, 0.9 Å into the amorphous SiO₂ from interface 1, Si(001) under SiO₂", "HSE06": 1.43, "HISS": 1.58, "r²SCAN": 1.39, "r²SCAN+rVV10": 1.4, "RPBE": 1.26}], "agreement": {"margin": 0.05, "all methods": {"on_each_member's_sign": {"agree": 2, "disagree": 0}, "on_each_pair's_order": {"agree": 1, "disagree": 0}}, "HISS against HSE06": {"on_each_member's_sign": {"agree": 2, "disagree": 0}, "on_each_pair's_order": {"agree": 1, "disagree": 0}, "mean_difference": 0.15, "mean_absolute_difference_as_percent_of_the_mean_size": 7.9, "mean_absolute_difference_in_changes_between_members_as_percent_of_their_mean_size": 0.0}, "r²SCAN against HSE06": {"on_each_member's_sign": {"agree": 2, "disagree": 0}, "on_each_pair's_order": {"agree": 1, "disagree": 0}, "mean_difference": -0.015, "mean_absolute_difference_as_percent_of_the_mean_size": 1.3, "mean_absolute_difference_in_changes_between_members_as_percent_of_their_mean_size": 5.4}, "r²SCAN+rVV10 against HSE06": {"on_each_member's_sign": {"agree": 2, "disagree": 0}, "on_each_pair's_order": {"agree": 1, "disagree": 0}, "mean_difference": -0.005, "mean_absolute_difference_as_percent_of_the_mean_size": 1.3, "mean_absolute_difference_in_changes_between_members_as_percent_of_their_mean_size": 5.4}, "RPBE against HSE06": {"on_each_member's_sign": {"agree": 2, "disagree": 0}, "on_each_pair's_order": {"agree": 1, "disagree": 0}, "mean_difference": -0.145, "mean_absolute_difference_as_percent_of_the_mean_size": 7.7, "mean_absolute_difference_in_changes_between_members_as_percent_of_their_mean_size": 5.4}}}, {"quantity": "the reaction energy, in eV", "methods_and_checks": ["Plane-wave PAW DFT, with waves that fade out about a cutoff of 510 eV and end at 561, the one k-point (¼, ¼, ¼) and 0.01 eV of Gaussian smearing. A learned potential proposed each route, and r²SCAN and HSE06 each relaxed its ends and its elastic band, unless a member's note says otherwise. The other hybrids are single points on HSE06's path, and the other functionals on r²SCAN's. Each member has its own lowest route, so the partner atoms can differ, as well as what the series changes. A route has a start and an end. Each is this route's own local minimum, with the reactants or the products side by side, and their lowest form can lie well under it. A site alone was relaxed once from the clean stack's structure, with no search for lower forms. Against 10 measured activation energies of H₂'s reaction with dangling bonds and of the H's loss, with zero-point terms, HSE06 was 0.35 eV off on average (16% of their size). That missed our marks, but beat predicting no change between like cases. The others' mean misses were: HISS 0.36 eV (17%), r²SCAN 0.39 eV (18%). At the Si and Ge of a channel, its barriers counted from H₂ in the gas were on average 0.33 eV too low (21%), and its energies to free an H atom 0.48 eV too high (18%). Some of the measured barriers count from H₂ dissolved in the oxide, which could move that first error by 0.1 eV (6%) either way. Those are all in Si, SiGe, SiC or SiO₂, and no other material's, passivant's or step's energy was checked."], "members": [{"member": "a dangling bond on Si, backed by three O, at H141, 2.6 Å into the amorphous SiO₂ from interface 1, Si(001) under SiO₂", "HSE06": -0.35, "HISS": -0.44, "r²SCAN": -0.42, "r²SCAN+rVV10": -0.42, "RPBE": -0.11}, {"member": "a dangling bond on Si, backed by two O and one Si, at H134, 0.9 Å into the amorphous SiO₂ from interface 1, Si(001) under SiO₂", "HSE06": 0.11, "HISS": 0.11, "r²SCAN": 0.05, "r²SCAN+rVV10": 0.04, "RPBE": 0.19}], "agreement": {"margin": 0.05, "all methods": {"on_each_member's_sign": {"agree": 1, "disagree": 0, "too_close_to_tell": 1}, "on_each_pair's_order": {"agree": 1, "disagree": 0}}, "HISS against HSE06": {"on_each_member's_sign": {"agree": 2, "disagree": 0}, "on_each_pair's_order": {"agree": 1, "disagree": 0}, "mean_difference": -0.045, "mean_absolute_difference_as_percent_of_the_mean_size": 19.6, "mean_absolute_difference_in_changes_between_members_as_percent_of_their_mean_size": 19.6}, "r²SCAN against HSE06": {"on_each_member's_sign": {"agree": 1, "disagree": 0, "too_close_to_tell": 1}, "on_each_pair's_order": {"agree": 1, "disagree": 0}, "mean_difference": -0.065, "mean_absolute_difference_as_percent_of_the_mean_size": 28.3, "mean_absolute_difference_in_changes_between_members_as_percent_of_their_mean_size": 2.2}, "r²SCAN+rVV10 against HSE06": {"on_each_member's_sign": {"agree": 1, "disagree": 0, "too_close_to_tell": 1}, "on_each_pair's_order": {"agree": 1, "disagree": 0}, "mean_difference": -0.07, "mean_absolute_difference_as_percent_of_the_mean_size": 30.4, "mean_absolute_difference_in_changes_between_members_as_percent_of_their_mean_size": 0.0}, "RPBE against HSE06": {"on_each_member's_sign": {"agree": 2, "disagree": 0}, "on_each_pair's_order": {"agree": 1, "disagree": 0}, "mean_difference": 0.16, "mean_absolute_difference_as_percent_of_the_mean_size": 69.6, "mean_absolute_difference_in_changes_between_members_as_percent_of_their_mean_size": 34.8}}}, {"quantity": "the top's height over the separated reactants, with the site neutral, any molecule in the gas and any carrier at the band edge of Si, in eV", "methods_and_checks": ["Plane-wave PAW DFT, with waves that fade out about a cutoff of 510 eV and end at 561, the one k-point (¼, ¼, ¼) and 0.01 eV of Gaussian smearing. A learned potential proposed each route, and r²SCAN and HSE06 each relaxed its ends and its elastic band, unless a member's note says otherwise. The other hybrids are single points on HSE06's path, and the other functionals on r²SCAN's. Each member has its own lowest route, so the partner atoms can differ, as well as what the series changes. A route has a start and an end. Each is this route's own local minimum, with the reactants or the products side by side, and their lowest form can lie well under it. A site alone was relaxed once from the clean stack's structure, with no search for lower forms. Against 10 measured activation energies of H₂'s reaction with dangling bonds and of the H's loss, with zero-point terms, HSE06 was 0.35 eV off on average (16% of their size). That missed our marks, but beat predicting no change between like cases. The others' mean misses were: HISS 0.36 eV (17%), r²SCAN 0.39 eV (18%). At the Si and Ge of a channel, its barriers counted from H₂ in the gas were on average 0.33 eV too low (21%), and its energies to free an H atom 0.48 eV too high (18%). Some of the measured barriers count from H₂ dissolved in the oxide, which could move that first error by 0.1 eV (6%) either way. Those are all in Si, SiGe, SiC or SiO₂, and no other material's, passivant's or step's energy was checked."], "members": [{"member": "a dangling bond on Si, backed by three O, at H141, 2.6 Å into the amorphous SiO₂ from interface 1, Si(001) under SiO₂", "HSE06": 2.18, "HISS": 2.19, "r²SCAN": 1.92, "r²SCAN+rVV10": 1.65, "RPBE": 2.71}, {"member": "a dangling bond on Si, backed by two O and one Si, at H134, 0.9 Å into the amorphous SiO₂ from interface 1, Si(001) under SiO₂", "HSE06": 1.65, "HISS": 1.75, "r²SCAN": 1.33, "r²SCAN+rVV10": 1.06, "RPBE": 1.93}], "agreement": {"margin": 0.05, "all methods": {"on_each_member's_sign": {"agree": 2, "disagree": 0}, "on_each_pair's_order": {"agree": 1, "disagree": 0}}, "HISS against HSE06": {"on_each_member's_sign": {"agree": 2, "disagree": 0}, "on_each_pair's_order": {"agree": 1, "disagree": 0}, "mean_difference": 0.055, "mean_absolute_difference_as_percent_of_the_mean_size": 2.9, "mean_absolute_difference_in_changes_between_members_as_percent_of_their_mean_size": 17.0}, "r²SCAN against HSE06": {"on_each_member's_sign": {"agree": 2, "disagree": 0}, "on_each_pair's_order": {"agree": 1, "disagree": 0}, "mean_difference": -0.29, "mean_absolute_difference_as_percent_of_the_mean_size": 15.1, "mean_absolute_difference_in_changes_between_members_as_percent_of_their_mean_size": 11.3}, "r²SCAN+rVV10 against HSE06": {"on_each_member's_sign": {"agree": 2, "disagree": 0}, "on_each_pair's_order": {"agree": 1, "disagree": 0}, "mean_difference": -0.56, "mean_absolute_difference_as_percent_of_the_mean_size": 29.2, "mean_absolute_difference_in_changes_between_members_as_percent_of_their_mean_size": 11.3}, "RPBE against HSE06": {"on_each_member's_sign": {"agree": 2, "disagree": 0}, "on_each_pair's_order": {"agree": 1, "disagree": 0}, "mean_difference": 0.405, "mean_absolute_difference_as_percent_of_the_mean_size": 21.1, "mean_absolute_difference_in_changes_between_members_as_percent_of_their_mean_size": 47.2}}}, {"quantity": "the reaction energy between the separated reactants and products, in eV", "methods_and_checks": ["Plane-wave PAW DFT, with waves that fade out about a cutoff of 510 eV and end at 561, the one k-point (¼, ¼, ¼) and 0.01 eV of Gaussian smearing. A learned potential proposed each route, and r²SCAN and HSE06 each relaxed its ends and its elastic band, unless a member's note says otherwise. The other hybrids are single points on HSE06's path, and the other functionals on r²SCAN's. Each member has its own lowest route, so the partner atoms can differ, as well as what the series changes. A route has a start and an end. Each is this route's own local minimum, with the reactants or the products side by side, and their lowest form can lie well under it. A site alone was relaxed once from the clean stack's structure, with no search for lower forms. Against 10 measured activation energies of H₂'s reaction with dangling bonds and of the H's loss, with zero-point terms, HSE06 was 0.35 eV off on average (16% of their size). That missed our marks, but beat predicting no change between like cases. The others' mean misses were: HISS 0.36 eV (17%), r²SCAN 0.39 eV (18%). At the Si and Ge of a channel, its barriers counted from H₂ in the gas were on average 0.33 eV too low (21%), and its energies to free an H atom 0.48 eV too high (18%). Some of the measured barriers count from H₂ dissolved in the oxide, which could move that first error by 0.1 eV (6%) either way. Those are all in Si, SiGe, SiC or SiO₂, and no other material's, passivant's or step's energy was checked."], "members": [{"member": "a dangling bond on Si, backed by three O, at H141, 2.6 Å into the amorphous SiO₂ from interface 1, Si(001) under SiO₂", "HSE06": -0.22, "HISS": -0.34, "r²SCAN": -0.43, "r²SCAN+rVV10": -0.61, "RPBE": 0.27}, {"member": "a dangling bond on Si, backed by two O and one Si, at H134, 0.9 Å into the amorphous SiO₂ from interface 1, Si(001) under SiO₂", "HSE06": -0.54, "HISS": -0.56, "r²SCAN": -0.76, "r²SCAN+rVV10": -0.94, "RPBE": -0.36}], "agreement": {"margin": 0.05, "all methods": {"on_each_member's_sign": {"agree": 1, "disagree": 1}, "on_each_pair's_order": {"agree": 1, "disagree": 0}}, "HISS against HSE06": {"on_each_member's_sign": {"agree": 2, "disagree": 0}, "on_each_pair's_order": {"agree": 1, "disagree": 0}, "mean_difference": -0.07, "mean_absolute_difference_as_percent_of_the_mean_size": 18.4, "mean_absolute_difference_in_changes_between_members_as_percent_of_their_mean_size": 31.2}, "r²SCAN against HSE06": {"on_each_member's_sign": {"agree": 2, "disagree": 0}, "on_each_pair's_order": {"agree": 1, "disagree": 0}, "mean_difference": -0.215, "mean_absolute_difference_as_percent_of_the_mean_size": 56.6, "mean_absolute_difference_in_changes_between_members_as_percent_of_their_mean_size": 3.1}, "r²SCAN+rVV10 against HSE06": {"on_each_member's_sign": {"agree": 2, "disagree": 0}, "on_each_pair's_order": {"agree": 1, "disagree": 0}, "mean_difference": -0.395, "mean_absolute_difference_as_percent_of_the_mean_size": 103.9, "mean_absolute_difference_in_changes_between_members_as_percent_of_their_mean_size": 3.1}, "RPBE against HSE06": {"on_each_member's_sign": {"agree": 1, "disagree": 1}, "on_each_pair's_order": {"agree": 1, "disagree": 0}, "mean_difference": 0.335, "mean_absolute_difference_as_percent_of_the_mean_size": 88.2, "mean_absolute_difference_in_changes_between_members_as_percent_of_their_mean_size": 96.9}}}]}